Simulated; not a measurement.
{"formula": "La6WO12", "space_group": "R-3", "property": "lattice thermal conductivity", "of": {"temperature_K": 600}, "method": {"name": "the phonons' Boltzmann equation with three-phonon, four-phonon and isotope scattering, and wave-like tunnelling between branches, on forces from r²SCAN", "program": "The DFT code, phono3py 4.13 and FourPhonon 1.3, with our own scripts for the force constants", "known_error": "In our test of r²SCAN near 300 K on 7 crystals with such strongly damped phonons, it was typically a factor of 1.4 from the measured value, and mostly too low."}, "notes": ["The crystal is taken as perfectly ordered, and any mixing of its elements on one kind of site, as in a solid solution, would usually lower the conductivity, and greatly if their masses differ widely.", "The conductivity is a mean over directions, for the perfect lattice as it is at 0 K, whether or not that survives to this temperature.", "The force constants were fitted to the forces in 74 randomly displaced supercells, with Born charges found by perturbation theory with r²SCAN.", "The strongest bonds set the cubic forces' share, which says little of a loosely held atom.", "The carriers' medians are weighted by the heat that each mode carries, and that of the free path needn't be the product of the other two. These medians follow whichever modes still carry the heat, so more scattering can raise them.", "Branches are counted from the lowest at each wavevector.", "The phonons' mesh has 375 wavevectors, and a listed mode's share of the heat is that of all its equivalent wavevectors together. The modes nearest Γ also stand for the longer waves that the mesh misses, so their shares, and those of the lowest frequencies, depend on the mesh.", "Tunnelling between branches is in the conductivity, and is left out of the shares of the heat and of the medians.", "The grains' walls are taken to scatter every phonon. The values by axis within one grain have the bulk crystal's tunnelling.", "Wavevectors q are in the reciprocal axes of the conventional cell.", "The values leave out spin–orbit coupling.", "The remaining notes are on the crystal's structure and ground state.", "In a wide-gap oxide of Ti, V, Nb, Ta, Mo or W, the gap in r²SCAN is typically 0 to 15% below the measured edge of absorption, by our tests."], "caution": "Some of these results are doubtful; see the notes after them.", "values": {"conductivity_W_per_m_K": 2.0, "conductivity_by_axis_W_per_m_K": {"a": 1.9, "b": 1.9, "c": 2.2}, "isotopically_pure_conductivity_W_per_m_K": 2.0, "conductivity_in_100_nm_grains_W_per_m_K": 1.7, "conductivity_by_axis_within_one_100_nm_grain_W_per_m_K": {"a": 1.7, "b": 1.7, "c": 1.8}, "frequency_below_which_heat_is_carried_in_100_nm_grains_cm-1": {"50%": 55, "90%": 166}, "percent_of_heat_by_the_lowest_three_branches_in_100_nm_grains": 68, "lattice_thermal_diffusivity_mm2_per_s": 0.82, "isochoric_heat_capacity_MJ_per_m3_K": 2.46, "heat_carriers": {"median_free_path_nm": 14, "median_speed_km_per_s": 2.6, "median_lifetime_ps": 5.2, "percent_of_heat_capacity_that_carries_half_the_heat": 0.63}, "frequency_below_which_heat_is_carried_cm-1": {"50%": 54, "90%": 140}, "percent_of_heat_by_frequency_cm-1": {"0 to 50": 46, "50 to 100": 35, "100 to 150": 9, "150 to 200": 2, "200 to 250": 1, "250 to 300": 1, "300 to 350": 2, "over 350": 4}, "percent_of_heat_by_branch": {"1": 28, "2": 25, "3": 21, "4": 3, "5": 2, "6": 1, "7 to 57": 20}, "modes_that_carry_the_most_heat": [{"branch": 3, "at": "q = (1/5, 0, 0)", "equivalent_wavevectors": 6, "frequency_cm-1": 41, "speed_km_per_s": 5.3, "lifetime_ps": 7.0, "percent_of_heat": 5.4}, {"branch": 1, "at": "q = (1/5, 0, 0)", "equivalent_wavevectors": 6, "frequency_cm-1": 21, "speed_km_per_s": 2.7, "lifetime_ps": 24, "percent_of_heat": 4.9}, {"branch": 2, "at": "q = (1/5, 0, 0)", "equivalent_wavevectors": 6, "frequency_cm-1": 21, "speed_km_per_s": 2.8, "lifetime_ps": 20, "percent_of_heat": 4.2}, {"branch": 3, "at": "q = (0, 1/5, 1/5)", "equivalent_wavevectors": 6, "frequency_cm-1": 55, "speed_km_per_s": 5.2, "lifetime_ps": 6.6, "percent_of_heat": 4.2}, {"branch": 3, "at": "q = (1/5, 0, 1/5)", "equivalent_wavevectors": 6, "frequency_cm-1": 54, "speed_km_per_s": 5.0, "lifetime_ps": 5.7, "percent_of_heat": 3.4}, {"branch": 1, "at": "q = (0, 0, 1/5)", "equivalent_wavevectors": 2, "frequency_cm-1": 19, "speed_km_per_s": 2.8, "lifetime_ps": 42, "percent_of_heat": 3.0}, {"branch": 2, "at": "q = (0, 0, 1/5)", "equivalent_wavevectors": 2, "frequency_cm-1": 19, "speed_km_per_s": 2.8, "lifetime_ps": 42, "percent_of_heat": 3.0}, {"branch": 3, "at": "q = (0, 0, 1/5)", "equivalent_wavevectors": 2, "frequency_cm-1": 38, "speed_km_per_s": 5.5, "lifetime_ps": 11, "percent_of_heat": 3.0}], "heat_capacity_weighted_anharmonic_linewidth_percent_of_frequency": 6.3, "cubic_forces_at_classical_thermal_displacements_percent_of_harmonic": 21, "four_phonon_percent_of_heat_carrying_phonons_scattering": 10, "tunnelling_percent_of_conductivity": 30}, "structure": {"cell": {"a": 10.305, "c": 9.935}, "sites": [["La", "18f", 0.0477, 0.7916, 0.6487], ["W", "3a", 0, 0, 0], ["O", "18f", 0.0372, 0.8095, 0.4045], ["O", "18f", 0.04, 0.8649, 0.8937]], "relaxed_in": "r²SCAN", "starting_structure": "a calculated one from the Alexandria database"}, "ground_state": {"method": "r²SCAN", "program": "dft", "energy_above_hull_meV_per_atom": 0, "magnetic_order": "none"}, "notes_on_the_results": {"notes": ["The conductivity would be 8% higher without four-phonon scattering, and unchanged in the relaxation-time approximation.", "Our own correction for the longest sound waves, which phono3py's mesh samples poorly, gives 11% of the conductivity.", "Tunnelling isn't calculated again for the mean values without four-phonon scattering, with one isotope of each element and in grains, but is held at 0.60 W/(m K).", "By the fitted force constants, the lowest optical mode at Γ is 85 cm⁻¹, moving the atoms mostly perpendicular to c, with 95% of its kinetic energy on La; and the lowest mode of the waves that double the cell, at q = (1/2, 0, 1/2), is 61 cm⁻¹, moving the atoms mostly perpendicular to c, with 63% of its kinetic energy on La, 25% on W and 11% on O.", "At 600 K its phonons are strongly damped. Heat then also shifts their frequencies, which is left out, and can change the value by a third or more.", "A separate calculation of its harmonic spectrum, by frozen waves, found no imaginary mode at its own wavevectors."]}, "run_times": {"this_property": ["Drawing of randomly displaced supercells: 2 s on 4 vCPUs (AMD EPYC).", "r²SCAN single point, 69 runs: from 13 s (57 atoms, 4 k-points) to 4.9 min (95 atoms, 4 k-points) on 4 vCPUs, summing to 47 min.", "r²SCAN single point, 7 runs: from 15 s (76 atoms, 4 k-points) to 54 s (95 atoms, 2×2×2 k-mesh) on 16 vCPUs (AMD EPYC), summing to 3.0 min.", "r²SCAN single point, 2 runs (95 atoms, 2×2×2 k-mesh): 3 s each on one H100 GPU.", "r²SCAN DFPT permittivity and Born charges with their ground state (19 atoms, 54 k-points, further k-points of its own for the field's response): 17 s on 16 vCPUs (AMD EPYC).", "phono3py and FourPhonon, phonon Boltzmann transport with three-phonon scattering and randomly sampled four-phonon processes, after a fit of force constants to given forces (19 atoms, 375 three-phonon q-points): 3.7 min on 16 vCPUs (AMD EPYC).", "Together these used 5.0 vCPU-hours and 6 s of an H100."]}}